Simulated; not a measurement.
{"formula": "InAsS4", "space_group": "I-4", "property": "lattice thermal conductivity", "of": {"temperature_K": 600}, "method": {"name": "the phonons' Boltzmann equation with three-phonon, four-phonon and isotope scattering, and wave-like tunnelling between branches, on forces from r²SCAN+rVV10", "program": "The DFT code, phono3py 4.13 and FourPhonon 1.3, with our own scripts for the force constants", "known_error": "In our test of r²SCAN near 300 K on 44 crystals that are bonded in three dimensions, it lay typically 13% above single crystals' measured values and 50% above polycrystals', and one in ten was off by a factor of 2."}, "notes": ["The crystal is taken as perfectly ordered, and any mixing of its elements on one kind of site, as in a solid solution, would usually lower the conductivity, and greatly if their masses differ widely.", "The conductivity is a mean over directions, for the perfect lattice as it is at 0 K, whether or not that survives to this temperature.", "The force constants were fitted to the forces in 244 randomly displaced supercells, with Born charges found by perturbation theory with r²SCAN.", "The strongest bonds set the cubic forces' share, which says little of a loosely held atom.", "The carriers' medians are weighted by the heat that each mode carries, and that of the free path needn't be the product of the other two. These medians follow whichever modes still carry the heat, so more scattering can raise them.", "Branches are counted from the lowest at each wavevector.", "The phonons' mesh has 2,366 wavevectors, and a listed mode's share of the heat is that of all its equivalent wavevectors together. The modes nearest Γ also stand for the longer waves that the mesh misses, so their shares, and those of the lowest frequencies, depend on the mesh. The four-phonon rates are sampled at random, so the lifetime and share of a mode that is scattered mostly that way can be far off.", "Tunnelling between branches is in the conductivity, and is left out of the shares of the heat and of the medians.", "The grains' walls are taken to scatter every phonon. The values by axis within one grain have the bulk crystal's tunnelling.", "Wavevectors q are in the reciprocal axes of the conventional cell.", "The remaining notes are on the crystal's structure and ground state.", "The gap in r²SCAN+rVV10 is typically 20 to 30% too narrow, by our tests."], "structure": {"cell": {"a": 5.703, "c": 9.33}, "sites": [["In", "2a", 0, 0, 0], ["As", "2c", 0, 0.5, 0.25], ["S", "8g", 0.2063, 0.2518, 0.3744]], "relaxed_in": "r²SCAN+rVV10", "starting_structure": "a calculated one from the Alexandria database"}, "values": {"conductivity_W_per_m_K": 1.2, "conductivity_by_axis_W_per_m_K": {"a": 1.1, "b": 1.1, "c": 1.5}, "isotopically_pure_conductivity_W_per_m_K": 1.2, "conductivity_in_100_nm_grains_W_per_m_K": 0.97, "conductivity_by_axis_within_one_100_nm_grain_W_per_m_K": {"a": 0.84, "b": 0.84, "c": 1.2}, "frequency_below_which_heat_is_carried_in_100_nm_grains_cm-1": {"50%": 39, "90%": 66}, "percent_of_heat_by_the_lowest_three_branches_in_100_nm_grains": 93, "lattice_thermal_diffusivity_mm2_per_s": 0.76, "isochoric_heat_capacity_MJ_per_m3_K": 1.59, "heat_carriers": {"median_free_path_nm": 15, "median_speed_km_per_s": 2.0, "median_lifetime_ps": 6.9, "percent_of_heat_capacity_that_carries_half_the_heat": 1.1}, "frequency_below_which_heat_is_carried_cm-1": {"50%": 36, "90%": 61}, "percent_of_heat_by_frequency_cm-1": {"0 to 10": 3, "10 to 20": 24, "20 to 30": 14, "30 to 40": 21, "40 to 50": 19, "50 to 60": 10, "60 to 70": 4, "70 to 80": 1, "80 to 90": 0, "over 90": 5}, "percent_of_heat_by_branch": {"1": 38, "2": 27, "3": 29, "4": 1, "5": 0, "6": 1, "7 to 18": 4}, "modes_that_carry_the_most_heat": [{"branch": 3, "at": "q = (1/13, 0, 0)", "equivalent_wavevectors": 4, "frequency_cm-1": 15, "speed_km_per_s": 3.3, "lifetime_ps": 50, "percent_of_heat": 3.8}, {"branch": 3, "at": "q = (0, 0, 1/7)", "equivalent_wavevectors": 2, "frequency_cm-1": 16, "speed_km_per_s": 3.1, "lifetime_ps": 56, "percent_of_heat": 2.3}, {"branch": 2, "at": "q = (1/13, 0, 0)", "equivalent_wavevectors": 4, "frequency_cm-1": 12, "speed_km_per_s": 2.5, "lifetime_ps": 42, "percent_of_heat": 1.8}, {"branch": 2, "at": "q = (1/13, 0, 1/7)", "equivalent_wavevectors": 8, "frequency_cm-1": 16, "speed_km_per_s": 2.5, "lifetime_ps": 22, "percent_of_heat": 1.8}, {"branch": 1, "at": "q = (1/13, 0, 1/7)", "equivalent_wavevectors": 8, "frequency_cm-1": 9, "speed_km_per_s": 1.5, "lifetime_ps": 59, "percent_of_heat": 1.7}, {"branch": 1, "at": "q = (1/13, 0, 2/7)", "equivalent_wavevectors": 8, "frequency_cm-1": 20, "speed_km_per_s": 2.7, "lifetime_ps": 23, "percent_of_heat": 1.7}, {"branch": 3, "at": "q = (1/13, 1/13, 0)", "equivalent_wavevectors": 4, "frequency_cm-1": 19, "speed_km_per_s": 2.9, "lifetime_ps": 28, "percent_of_heat": 1.5}, {"branch": 3, "at": "q = (1/13, 0, 1/7)", "equivalent_wavevectors": 8, "frequency_cm-1": 26, "speed_km_per_s": 3.7, "lifetime_ps": 7.5, "percent_of_heat": 1.4}], "heat_capacity_weighted_anharmonic_linewidth_percent_of_frequency": 3.5, "that_linewidth_without_four_phonon_scattering_percent": 1.6, "cubic_forces_at_classical_thermal_displacements_percent_of_harmonic": 24, "four_phonon_percent_of_heat_carrying_phonons_scattering": 21, "tunnelling_percent_of_conductivity": 8}, "ground_state": {"method": "r²SCAN+rVV10", "program": "dft", "energy_above_hull_meV_per_atom": 84, "magnetic_order": "none"}, "notes_on_the_results": {"notes": ["The conductivity would be 30% higher without four-phonon scattering, and unchanged in the relaxation-time approximation.", "Our own correction for the longest sound waves, which phono3py's mesh samples poorly, gives 9% of the conductivity.", "Tunnelling isn't calculated again for the mean values without four-phonon scattering, with one isotope of each element and in grains, but is held at 0.10 W/(m K).", "By the fitted force constants, the lowest optical mode at Γ is 80 cm⁻¹, with 76% of its kinetic energy on S and 20% on In; and the lowest mode of the waves that double the cell, at q = (1/2, 0, 1/2), is 37 cm⁻¹, with 46% of its kinetic energy on In, 32% on S and 22% on As. Under 40 cm⁻¹ the fit can be off by tens of cm⁻¹, and can hide a weak instability.", "A separate calculation of its harmonic spectrum, by frozen waves, found no imaginary mode at its own wavevectors."]}, "run_times": {"this_property": ["Drawing of randomly displaced supercells: 1 s on 4 vCPUs (AMD EPYC).", "r²SCAN+rVV10 single point, 202 runs: from 5 s (18 atoms, 12 k-points) to 70 s (24 atoms, 12 k-points) on 4 vCPUs, summing to 56 min.", "r²SCAN+rVV10 single point, 46 runs (30 atoms): from 4 s (9 k-points) to 20 s (12 k-points) on 16 vCPUs, summing to 5.3 min.", "r²SCAN DFPT permittivity and Born charges with their ground state (6 atoms, 5×5×5 k-mesh, further k-points of its own for the field's response): 16 s on 4 vCPUs (Intel Xeon 6975P-C).", "phono3py and FourPhonon, phonon Boltzmann transport with three-phonon scattering and randomly sampled four-phonon processes, after a fit of force constants to given forces (6 atoms, 2,366 three-phonon q-points): 6.8 min on 16 vCPUs (Intel Xeon).", "Together these used 7.0 vCPU-hours."]}}